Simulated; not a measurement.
{"formula": "ZnO", "crystal": "ZnO", "space_group": "P6_3mc", "property": "how much a point defect lowers the lattice thermal conductivity", "of": {"defect": "Pb on Zn's site", "site": "2b (0.3333, 0.6667, -0.0003)", "charge": 0, "unpaired_electrons": 0, "guest's_distance_from_that_site_in_r²SCAN_Å": 0.08, "masses_amu": {"Pb": 207.2, "Zn": 65.4}, "1e20_per_cm3_as_percent_of_the_atoms": 0.12}, "series": ["Defects on Zn's site in ZnO, at a charge of 0, as scatterers of heat", "Pb on Zn's site in ZnO, at each charge, as a scatterer of heat", "Pb on Zn's site in different crystals, at a charge of 0, as a scatterer of heat"], "method": {"programs": "VASP 6.6.1 for the forces, phono3py 4.13 for three-phonon scattering and the Boltzmann equation, FourPhonon 1.3 for four-phonon scattering, and our own scripts for the sum over the three lowest branches, isotope scattering (by Tamura's formula), relaxations, force constants and T-matrix", "steps": ["The defect's spin and starting structure were taken from a separate search of ours in VASP, among several structures. By that search's energies in r²SCAN, set against HSE06's band edges, this is its stable charge for Fermi levels from 1.48 to 2.54 eV above the valence-band top, in a gap of 2.54 eV.", "It was relaxed in r²SCAN in supercells of 72 and 192 sites, and from r²SCAN's structure in HSE06 and in PBEsol in 72, each at that method's own lattice constants. Since one k-point can distort a defect in the small supercell, r²SCAN relaxed it there with 3 symmetric ones, and the force that one alone then leaves was taken out of the other two methods' relaxations. Its distances and stretching constants are given for the large supercell in r²SCAN, and for the small one in the other two.", "In each of those, force constants were calculated for the guest and its first neighbours, and for any far-moved or spin-bearing atoms and their neighbours, by moves of ±0.02 Å, with symmetry used for equivalent atoms. In r²SCAN's small supercell that was done for the nearest 18 atoms, out to about the second neighbours, and every method takes the outer ones' part from there. HSE06 and PBEsol take the change from the small supercell to the large one from r²SCAN. Further out, to about 9 Å, the change in the force constants comes from the defect's strain and the pure crystal's third-order constants.", "Each phonon's rate of scattering is the T-matrix's, which holds to all orders for one defect in an endless crystal (after Mingo and others, 2010). It's averaged over the defect's orientations, multiplied by the concentration, and added to the phonon's other rates. A rate that is given for a frequency is a weighted mean over the phonons within about 12% of it, each scaled to it as the fourth power (or within about 20% and as the square, for the pure crystal's). So near a sharp resonance it can be far from the rate at that very frequency. Mass and bonds interfere, so their separate parts don't add up to the whole. A resonance here is a frequency at which one scattering channel's phase shift rises through an odd multiple of π/2, where that channel scatters as strongly as it can. It may be sharp or very broad, and is counted only if the shift goes on by at least 0.1π before it falls back. The shifts are found with the crystal's spectrum smoothed over about 0.2% of its highest frequency, so a resonance that needs a sharper feature of that spectrum, such as a flat band's edge, isn't counted. In 200 tests on coarser grids of frequencies and wavevectors, 96% gave the same result within 3%. In the others the lowest resonance moved by up to 60%, or was found on only one grid.", "The pure crystal was relaxed in each method, at 0 K and with no thermal expansion. HSE06's was relaxed in r²SCAN with the hybrid's change in the forces and stress added, as found in a supercell of 72 atoms.", "Its harmonic force constants come from moving each atom by ±0.02 Å, in r²SCAN in a supercell of 192 atoms. HSE06's and PBEsol's are those, plus the method's own difference from r²SCAN in 72 atoms. Each supercell has one k-point, away from Γ, and a cutoff of 420 eV. The dipoles' long-range part has VASP's Born charges in PBEsol, and the electronic permittivity in r²SCAN from our DFT code. It's multiplied by 1.09 in HSE06 and 0.88 in PBEsol, as fitted to their distant force constants.", "Its third- and fourth-order constants were fitted to the forces in small, randomly shaken supercells, in r²SCAN and in PBEsol. HSE06 has no fit of its own. It takes r²SCAN's, with the third order multiplied by 0.94, the ratio of the two methods' cubic forces in one shaken supercell.", "The conductivity is the lattice's alone, with three-phonon, four-phonon and natural isotope scattering, and is a mean over directions unless one is named. Relaxation times were summed over a mesh of 10,625 wavevectors, except in the three lowest branches, which our own script summed over 6,000 distinct ones that crowd towards Γ. There the three- and four-phonon rates are interpolated, with the three-phonon ones near Γ calculated on meshes two and four times as fine. For longer waves than were calculated, both are taken to fall as the square of the frequency. What the full solution of the Boltzmann equation adds to the relaxation times' result was taken from a mesh of 2,025 wavevectors, and the tunnelling between branches was added."], "known_error": "This method missed our pass mark against measurements at 300 K. For 11 impurities that give few free carriers, r²SCAN's added thermal resistivity is typically off by a factor of 1.6, either way, where the mark was 1.5. The worst three are off by 2.5 to 3, and the conductivity itself typically by 22%. Of 21 pairs of their samples that differ clearly, 15 are in the right order. A twelfth impurity gave no result. No oxide is in that check. The change in the force constants is cut off beyond the nearest atoms, in every method alike. Against r²SCAN's own forces for a frozen sound wave, on ten dopants, that put the bonds' part of the scattering off by about 10% in the middle of the acoustic band, and by a typical factor of 1.5 (2.7 at worst) at the lowest frequencies tested, either way. Against published calculations of 12 defects, r²SCAN's added resistivity is within 40% for nine. For three shallow dopants it's about two to four times smaller than theirs, which we haven't explained."}, "results": {"r²SCAN": {"mean_conductivity_at_300_K_W_per_m_K": {"pure": 45.6, "1e17 per cm³": 45.4, "1e18 per cm³": 44.1, "1e19 per cm³": 38.2, "1e20 per cm³": 23.8, "1e21 per cm³": 8.51}, "defects_per_cm3_that_lower_it_by": {"a tenth": 4.5e+18, "half": 1.1e+20}, "with_1e20_defects_per_cm3": {"fall_at_300_K_percent": 48, "added_thermal_resistivity_at_300_K_m_K_per_kW": 20, "conductivity_at_300_K_with_part_of_the_scattering_W_per_m_K": {"the change of mass alone": 27.9, "the change of the bonds alone": 27.3}, "other_conductivities_W_per_m_K": {"across c, at 300 K": {"pure": 44.1, "with_defects": 22.8}, "along c, at 300 K": {"pure": 48.6, "with_defects": 25.9}, "at 200 K": {"pure": 77.9, "with_defects": 31.9}, "at 400 K": {"pure": 31.5, "with_defects": 18.8}, "at 600 K": {"pure": 18.9, "with_defects": 13.0}, "with boundaries that limit free paths to 20 nm, at 300 K": {"pure": 11.0, "with_defects": 9.06}, "with boundaries that limit free paths to 100 nm, at 300 K": {"pure": 22.2, "with_defects": 15.1}, "with boundaries that limit free paths to 1000 nm, at 300 K": {"pure": 36.3, "with_defects": 20.0}}, "below_which_half_of_the_heat_is_carried_by_relaxation_times_at_300_K": {"free_path_nm": {"pure": 98}}, "mean_scattering_rates_of_phonons_at_300_K_per_ns": {"1.5 THz": {"by_the_defects": 230, "by_their_mass_alone": 13, "by_their_bonds_alone": 23, "in_the_pure_crystal": 14}, "2 THz": {"by_the_defects": 48, "by_their_mass_alone": 100, "by_their_bonds_alone": 140, "in_the_pure_crystal": 22}, "3 THz": {"by_the_defects": 52, "by_their_mass_alone": 29, "by_their_bonds_alone": 50, "in_the_pure_crystal": 72}, "4 THz": {"by_the_defects": 50, "by_their_mass_alone": 27, "by_their_bonds_alone": 41, "in_the_pure_crystal": 120}}}, "lowest_resonance": {"frequency_THz": 1.4}, "the_guest's_neighbours": [{"to": "3 O", "distance_Å": 2.3, "stretching_constant_eV_per_Å2": 6.2}, {"to": "1 O", "stretching_constant_eV_per_Å2": 4.4}], "Zn's_neighbours_in_the_pure_crystal": [{"to": "3 O", "distance_Å": 1.97, "stretching_constant_eV_per_Å2": 6.0}, {"to": "1 O", "distance_Å": 1.98, "stretching_constant_eV_per_Å2": 5.6}], "principal_stiffnesses_against_moving_that_atom_alone_eV_per_Å2": {"Pb": [11.6, 12.0, 12.0], "Zn in the pure crystal": [10.8, 11.5, 11.5]}}, "HSE06": {"mean_conductivity_at_300_K_W_per_m_K": {"pure": 51.5, "1e17 per cm³": 51.3, "1e18 per cm³": 49.5, "1e19 per cm³": 41.9, "1e20 per cm³": 25.8, "1e21 per cm³": 9.39}, "defects_per_cm3_that_lower_it_by": {"a tenth": 3.4e+18, "half": 1e+20}, "with_1e20_defects_per_cm3": {"fall_at_300_K_percent": 50, "added_thermal_resistivity_at_300_K_m_K_per_kW": 19, "conductivity_at_300_K_with_part_of_the_scattering_W_per_m_K": {"the change of mass alone": 30.4, "the change of the bonds alone": 29.8}, "other_conductivities_W_per_m_K": {"across c, at 300 K": {"pure": 50.4, "with_defects": 25.1}, "along c, at 300 K": {"pure": 53.7, "with_defects": 27.3}, "at 200 K": {"pure": 88.8, "with_defects": 35.1}, "at 400 K": {"pure": 35.4, "with_defects": 20.3}, "at 600 K": {"pure": 21.1, "with_defects": 14.0}, "with boundaries that limit free paths to 20 nm, at 300 K": {"pure": 11.0, "with_defects": 9.1}, "with boundaries that limit free paths to 100 nm, at 300 K": {"pure": 22.6, "with_defects": 15.4}, "with boundaries that limit free paths to 1000 nm, at 300 K": {"pure": 39.1, "with_defects": 20.8}}, "below_which_half_of_the_heat_is_carried_by_relaxation_times_at_300_K": {"frequency_THz": {"pure": 2.3}, "free_path_nm": {"pure": 140}}, "mean_scattering_rates_of_phonons_at_300_K_per_ns": {"1.5 THz": {"by_the_defects": 310, "by_their_mass_alone": 10, "by_their_bonds_alone": 20, "in_the_pure_crystal": 11}, "2 THz": {"by_the_defects": 56, "by_their_mass_alone": 87, "by_their_bonds_alone": 160, "in_the_pure_crystal": 18}, "3 THz": {"by_the_defects": 44, "by_their_mass_alone": 34, "by_their_bonds_alone": 46, "in_the_pure_crystal": 66}, "4 THz": {"by_the_defects": 51, "by_their_mass_alone": 30, "by_their_bonds_alone": 42, "in_the_pure_crystal": 130}}}, "lowest_resonance": {"frequency_THz": 1.4}, "the_guest's_neighbours": [{"to": "3 O", "distance_Å": 2.27, "stretching_constant_eV_per_Å2": 6.7}, {"to": "1 O"}], "Zn's_neighbours_in_the_pure_crystal": [{"to": "3 O", "distance_Å": 1.98, "stretching_constant_eV_per_Å2": 5.6}, {"to": "1 O", "distance_Å": 1.99, "stretching_constant_eV_per_Å2": 5.2}], "principal_stiffnesses_against_moving_that_atom_alone_eV_per_Å2": {"Pb": [11.6, 12.2, 12.2], "Zn in the pure crystal": [10.6, 11.4, 11.4]}}, "PBEsol": {"mean_conductivity_at_300_K_W_per_m_K": {"pure": 44.0, "1e17 per cm³": 43.8, "1e18 per cm³": 42.5, "1e19 per cm³": 36.7, "1e20 per cm³": 23.2, "1e21 per cm³": 8.56}, "defects_per_cm3_that_lower_it_by": {"a tenth": 4.4e+18, "half": 1.2e+20}, "with_1e20_defects_per_cm3": {"fall_at_300_K_percent": 47, "added_thermal_resistivity_at_300_K_m_K_per_kW": 20, "conductivity_at_300_K_with_part_of_the_scattering_W_per_m_K": {"the change of mass alone": 26.8, "the change of the bonds alone": 26.8}, "other_conductivities_W_per_m_K": {"across c, at 300 K": {"pure": 42.8, "with_defects": 22.3}, "along c, at 300 K": {"pure": 46.3, "with_defects": 24.9}, "at 200 K": {"pure": 75.2, "with_defects": 31.4}, "at 400 K": {"pure": 30.4, "with_defects": 18.2}, "at 600 K": {"pure": 17.9, "with_defects": 12.4}, "with boundaries that limit free paths to 20 nm, at 300 K": {"pure": 10.4, "with_defects": 8.58}, "with boundaries that limit free paths to 100 nm, at 300 K": {"pure": 20.8, "with_defects": 14.4}, "with boundaries that limit free paths to 1000 nm, at 300 K": {"pure": 34.5, "with_defects": 19.3}}, "below_which_half_of_the_heat_is_carried_by_relaxation_times_at_300_K": {"frequency_THz": {"pure": 2.2}, "free_path_nm": {"pure": 110}}, "mean_scattering_rates_of_phonons_at_300_K_per_ns": {"1.5 THz": {"by_the_defects": 180, "by_their_mass_alone": 15, "by_their_bonds_alone": 23, "in_the_pure_crystal": 13}, "2 THz": {"by_the_defects": 42, "by_their_mass_alone": 110, "by_their_bonds_alone": 130, "in_the_pure_crystal": 22}, "3 THz": {"by_the_defects": 48, "by_their_mass_alone": 28, "by_their_bonds_alone": 46, "in_the_pure_crystal": 77}, "4 THz": {"by_the_defects": 45, "by_their_mass_alone": 24, "by_their_bonds_alone": 35, "in_the_pure_crystal": 120}}}, "lowest_resonance": {"frequency_THz": 1.3}, "the_guest's_neighbours": [{"to": "3 O", "distance_Å": 2.27, "stretching_constant_eV_per_Å2": 6.6}, {"to": "1 O"}], "Zn's_neighbours_in_the_pure_crystal": [{"to": "4 O", "distance_Å": 1.97, "stretching_constant_eV_per_Å2": 5.6}], "principal_stiffnesses_against_moving_that_atom_alone_eV_per_Å2": {"Pb": [11.6, 11.8, 11.8], "Zn in the pure crystal": [10.4, 10.9, 10.9]}}}, "structure": {"host": {"cell_in_Å": {"r²SCAN": {"a": 3.241, "c": 5.22}, "HSE06": {"a": 3.255, "c": 5.244}, "PBEsol": {"a": 3.236, "c": 5.225}}, "sites_in_r²SCAN": [["Zn", "2b", 0.3333, 0.6667, -0.0003], ["O", "2b", 0.3333, 0.6667, 0.3793]], "starting_structure": "a measured one from the Crystallography Open Database"}, "the_guest's_place_in_r²SCAN_as_fractions_of_the_cell": [0.333, 0.666, 0.016], "nearby_atoms_in_r²SCAN_in_Å_from_the_guest_with_x_along_a_and_y_in_the_plane_of_a_and_b": [["Pb", 0.0, 0.0, 0.0], ["O", 1.85, -1.07, -0.84], ["O", 0.0, 2.14, -0.84], ["O", -1.85, -1.07, -0.84], ["O", 0.0, 0.0, 2.37], ["Zn", 1.68, -0.97, 2.64], ["Zn", 0.0, 1.94, 2.64], ["Zn", -1.68, -0.97, 2.64], ["O", 0.0, 0.0, -3.31], ["Zn", -1.65, 2.87, -0.08], ["Zn", 1.66, -2.86, -0.08], ["Zn", 3.31, 0.0, -0.08], ["Zn", 1.66, 2.87, -0.08], ["Zn", -3.31, 0.0, -0.09], ["Zn", -1.66, -2.86, -0.09], ["Zn", 1.66, -0.96, -2.79], ["Zn", 0.0, 1.92, -2.79], ["Zn", -1.66, -0.96, -2.79]]}, "notes": {"on all the methods": ["These values are for this defect alone, spread at random, with no clusters or precipitates. The higher concentrations may be far more than the crystal can dissolve.", "Spin–orbit coupling is left out.", "In r²SCAN, the added resistivity at 1e20 per cm³ changes by 4% without the finest mesh of wavevectors, by relaxation times, and by 1.6% if the second neighbours' own force constants come from the strain alone.", "The pure crystal's own force constants and scattering rates were calculated once beforehand, in 715 core-hours, which the runs below leave out."]}, "run_times": ["r²SCAN relaxation in VASP, 4 runs (72 to 192 atoms): 405 to 2,807 s each on 32 vCPUs (AMD EPYC, Intel Xeon).", "r²SCAN relaxation in VASP (72 atoms): 167 s on 16 vCPUs (AMD EPYC).", "r²SCAN force constants in VASP, 2 runs (72 atoms): 2,233 to 3,389 s each on 16 vCPUs (AMD EPYC).", "the change in the force constants, and the supercell's stability, 8 runs: 2 s each on 4 vCPUs (AMD EPYC, Intel Xeon).", "r²SCAN force constants in VASP, 4 runs (192 atoms): 2,672 to 5,534 s each on 32 vCPUs (AMD EPYC, Intel Xeon).", "the T-matrix, and the Boltzmann equation in phono3py, 3 runs: 257 to 271 s each on 16 vCPUs (AMD EPYC, Intel Xeon).", "the scattering's phase shifts, for any resonances, 3 runs: 46 to 65 s each on 16 vCPUs (AMD EPYC).", "HSE06 relaxation in VASP (72 atoms): 1,384 s on 32 vCPUs (AMD EPYC).", "HSE06 force constants in VASP, 4 runs (72 atoms): 1,166 to 1,813 s each on 32 vCPUs (AMD EPYC, Intel Xeon).", "PBEsol relaxation in VASP (72 atoms): 408 s on 16 vCPUs (AMD EPYC).", "PBEsol force constants in VASP (72 atoms): 1,351 s on 16 vCPUs (AMD EPYC)."]}